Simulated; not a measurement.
{"formula": "MnZn3", "space_group": "P6_3/mmc", "property": "magnetic ground state among collinear orders", "method": {"name": "r²SCAN", "program": "dft", "known_error": "On metals of V to Ni other than oxides and halides in our tests, it told rightly whether a magnet has a net moment or is an antiferromagnet in 82 of 96, made strong magnets' net moments 14% too large on average, and gave moments to 13 of 22 that have no magnetic order. Its competing phases and elements may have used any of our builds. Put on one zero, their energies agreed within 0.13 meV per atom in nine of ten, but about one magnetic run in fifty ended in another state."}, "notes": ["The moments are spins alone, and a site's is that within a sphere whose radius is about 0.4 of its atom's shortest bond.", "Moments that are too large can reverse the polarisation's sign, as they do in iron.", "In our tests r²SCAN made most magnetic metals' net moments too large, a few by over half. A weak moment can be several times too large, and even a large one may not be real."], "caution": "Some of these results are doubtful; see the notes after them.", "structure": {"cell": {"a": 5.474, "c": 4.309}, "sites": [["Mn", "2c", "1/3", "2/3", 0.25], ["Zn", "6h", 0.8331, 0.6662, 0.25]], "relaxed_in": "r²SCAN", "starting_structure": "a calculated one from the Open Quantum Materials Database"}, "values": {"magnetic_order": "ferromagnetic", "kind_of_order_is_decided_in_this_method": true, "net_moment_μB_per_formula_unit": 3.63, "magnetisation_T": 0.76, "site_moments_μB": {"Mn": 3.75, "Zn": -0.05}, "spin_polarisation_at_fermi_level_percent": -33, "list_of_orders": [{"order": "parallel spins", "energy_meV_per_magnetic_atom": 0}, {"order": "spins opposed in 1/3 of the Mn–Mn pairs at 3.82 Å, 2/3 at 5.45 Å and all at 6.66 Å", "energy_meV_per_magnetic_atom": 48}, {"order": "spins opposed in 1/3 of the Mn–Mn pairs at 3.82 Å, 2/3 at 5.45 Å and 2/3 at 6.66 Å", "energy_meV_per_magnetic_atom": 50}, {"order": "spins opposed in 2/3 of the Mn–Mn pairs at 3.82 Å, 2/3 at 5.45 Å and none at 6.66 Å", "energy_meV_per_magnetic_atom": 84}, {"order": "spins opposed in all of the Mn–Mn pairs at 3.82 Å, none at 5.45 Å and all at 6.66 Å", "energy_meV_per_magnetic_atom": 125}]}, "measured": ["Measured on Zn3Mn (α): ordered moment 2.5 μB (for Mn, neutron diffraction)."], "ground_state": {"method": "r²SCAN", "program": "dft", "energy_above_hull_meV_per_atom": 0}, "notes_on_the_results": {"notes": ["By their coarse meshes of k-points, the list's energies can be several meV off.", "The polarisation is averaged over about 0.1 eV, and is negative since it favours the minority spin.", "This is the lowest state found from seven collinear starts. The list's distances and energies, per Mn, are from rougher runs with fewer k-points, on the structure relaxed from parallel spins. With the two compared states relaxed and with the full k-points, the best other state lies 24 meV per Mn higher. The list leaves out further states, from +104 up.", "The best other state, which lay at +48 meV per Mn in the rougher runs, has relaxed into a structure that differs from the ground state's by a strain of up to 2.6% and shifts of up to 0.12 Å. A start with parallel spins that is relaxed from there reaches no clearly lower form."]}}